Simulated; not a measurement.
{"formula": "Sr3ScIn4", "space_group": "P4/mmm", "property": "electric field gradients and quadrupole couplings", "method": {"name": "r²SCAN", "program": "dft", "known_error": "In our tests on 74 crystals, 83 quadrupole couplings of various elements lay typically 10% from the measured ones, and within 25% four times in five, though small ones can be far off."}, "notes": ["The gradients are for atoms at rest. Vzz is the tensor's principal value of largest size. A coupling is the size of eQVzz/h, for the isotope's tabulated quadrupole moment Q (Stone, IAEA, INDC(NDS)-0833, 2021). A site's number counts its element's sites in the structure's order.", "Spin–orbit coupling is left out, which can move the gradients at and beside In. In our tests it moved some heavy elements' by next to nothing, and Bi's in Bi₂Se₃ by over half."], "caution": "Some of these results are doubtful; see the notes after them.", "values": {"sites": {"Sr1": {"Vzz_1e21_V_per_m2": -1.42, "asymmetry": 0.0, "isotope": "87Sr", "quadrupole_coupling_size_MHz": 10.5, "highest_NQR_line_MHz": 1.75}, "Sr2": {"Vzz_1e21_V_per_m2": -2.33, "asymmetry": 0.0, "isotope": "87Sr", "quadrupole_coupling_size_MHz": 17.2, "highest_NQR_line_MHz": 2.87}, "Sc": {"Vzz_1e21_V_per_m2": 1.97, "asymmetry": 0.0, "isotope": "45Sc", "quadrupole_coupling_size_MHz": 10.5, "highest_NQR_line_MHz": 2.24}, "In1": {"Vzz_1e21_V_per_m2": -6.47, "asymmetry": 0.0, "Vzz_axis": "along c", "isotope": "115In", "quadrupole_coupling_size_MHz": 121, "highest_NQR_line_MHz": 20.1}, "In2": {"Vzz_1e21_V_per_m2": -0.57, "asymmetry": 0.0, "Vzz_axis": "along c (towards a neighbouring In)", "isotope": "115In", "quadrupole_coupling_size_MHz": 10.6, "highest_NQR_line_MHz": 1.76}}}, "structure": {"cell": {"a": 3.831, "c": 16.453}, "sites": [["Sr", "1a", 0, 0, 0], ["Sr", "2g", 0, 0, 0.2675], ["Sc", "1b", 0, 0, 0.5], ["In", "2h", 0.5, 0.5, 0.1346], ["In", "2h", 0.5, 0.5, 0.4044]], "relaxed_in": "r²SCAN", "starting_structure": "a calculated one from the Alexandria database"}, "ground_state": {"method": "r²SCAN", "program": "dft", "energy_above_hull_meV_per_atom": 45, "magnetic_order": "none"}, "notes_on_the_results": {"notes": ["At In1, a coarser mesh of k-points changes the gradient by 5%.", "At In2, a coarser mesh of k-points changes the gradient by 7%.", "By Löwdin's projections, In1's p orbital along the axis of Vzz holds 0.81 electrons, and the two across it 0.66 each on average; In2's p orbital along the axis of Vzz holds 0.77 electrons, and the two across it 0.79 each on average. These counts move charge from anions to cations, so they compare only between sites with like neighbours, and to about 0.03 electron. In our tests an imbalance of under 0.2 electron followed the gradient poorly.", "At Sr1, Sr2 and Sc, a coarser mesh of k-points may change the gradient by up to a quarter, or by 0.04 × 10²¹ V/m² where it is small."]}, "run_times": {"this_property": ["r²SCAN single point with electric field gradients (8 atoms, 1,734 k-points): 14 s on 16 vCPUs (AMD EPYC).", "r²SCAN single point with electric field gradients (8 atoms, 864 k-points): 24 s on 4 vCPUs (AMD EPYC).", "r²SCAN single point (8 atoms, 507 k-points): 21 s on 4 vCPUs (AMD EPYC).", "Together these used 6.7 vCPU-minutes."]}}